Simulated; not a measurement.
{"formula": "CsGdMnO3", "space_group": "Cmcm", "property": "Bader charges", "method": {"name": "r²SCAN+U (U = 1.7 eV on Mn), with Bader's analysis of the density", "program": "our DFT code", "known_error": "In our tests on over 100 crystals, our DFT code's and VASP's mean charges of an element differed by 0.01 e in the median, and by about 0.3 e at most, in perchlorates, where our DFT code's match a calculation with all the electrons."}, "notes": ["A Bader charge is not an oxidation state: in a salt it's usually smaller, and in an alloy it also counts how the atoms share the space.", "Our own script averages the atoms' charges, and gives any maximum of the density on a bond between two like atoms of a non-metal or metalloid to those atoms.", "The remaining notes are on the crystal's structure and ground state.", "In our tests on oxides, the gap in r²SCAN with a U missed measured ones by 0.5 eV on average, and was about as often too wide as too narrow.", "r²SCAN+U can choose the wrong magnetic order, or give one to a crystal that really has none."], "structure": {"cell": {"a": 3.635, "b": 13.737, "c": 9.34}, "sites": [["Cs", "4c", 0, 0.29, 0.25], ["Gd", "4a", 0, 0, 0], ["Mn", "4c", 0, 0.567, 0.25], ["O", "4c", 0, 0.9802, 0.25], ["O", "8f", 0, 0.3978, 0.5469]], "relaxed_in": "r²SCAN+U (U = 1.7 eV on Mn)", "starting_structure": "a calculated one from the Open Quantum Materials Database"}, "values": {"mean_charges_e": {"Cs": 0.82, "Gd": 2.09, "Mn": 1.33, "O": -1.41}, "mean_basin_volumes_Å3": {"Cs": 35.8, "Gd": 15.1, "Mn": 12.4, "O": 17.7}}, "ground_state": {"method": "r²SCAN+U", "program": "our DFT code", "energy_above_hull_meV_per_atom": 54, "magnetic_order": "antiferromagnetic"}, "run_times": {"this_property": ["Our DFT code, r²SCAN+U single point with Bader charges (24 atoms, 80 k-points, spin-polarised): 70 s on 16 vCPUs (Intel Xeon)."]}}